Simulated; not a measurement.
{"molecule": "NO", "what": "The cross section and rate for the ionisation of nitric oxide by electrons, with its polarisability, in the gas", "formula": "NO", "about": "Each species is calculated as one molecule in vacuum, in its lowest form found. Molecules are chosen to fill series, and some have never been made.", "series": ["The ions of diatomic nitrides, in the gas", "The ions of MO, in the gas", "The ions of N(O)Hₙ, in the gas", "The ions of NOFₙ, in the gas"], "method": {"structure": "The lowest form found of the neutral, a doublet, from starts that the learned potential OrbMol-v2 proposed. It was relaxed in ωB97X-D3(BJ), in PySCF.", "cross_section": "The binary-encounter-Bethe (BEB) model of Kim and Rudd (Phys. Rev. A 50, 3954), a formula with no fitted constant, on the binding and kinetic energies of Hartree–Fock orbitals from PySCF 2.15.1. Those are in def2-TZVP. The level with the largest share (100%) of the orbital that ωB97X-D3(BJ)'s ion lacks is moved to ωB97M-V's vertical ionisation energy, as is any that lies above that, and the others keep Hartree–Fock's energies, which are often too deep. The rates depend strongly on those levels, so they're rougher than the peak. It's the total over all the ions that a collision gives, but leaves out excitation followed by autoionisation. Orbitals of like energies are listed together.", "on_G₀W₀'s_levels": "The same sum, on ωB97X-D3(BJ)'s orbitals in that basis, with their binding energies from PySCF's G₀W₀ (density-fitted, by analytic continuation), and with no level moved. Each estimates a band of the photoelectron spectrum, without spin–orbit coupling, though beyond about 20 eV a real band often breaks up into satellites. Levels that DFT puts deeper than 40 eV only keep DFT's energies, and are marked so. A level's make-up is Löwdin's, in the free atoms' orbitals. Each spin has levels of its own, which only roughly stand for the ion's multiplets.", "dipole_and_polarisability": "ωB97M-V without its VV10 term, in PySCF, with all electrons in x2c-TZVPPall and diffuse functions. The polarisability is the electronic part alone, from the dipole in small static fields."}, "checks_against_measurements": ["On 13 measured peak cross sections of main-group molecules (etchants, CO2 and halides of Si, Ga, Ge and Sn), BEB on Hartree–Fock's levels is off by a mean of 1.54 Å² (20.6%), and it misses the limits that were set beforehand (20% in values, 50% in their differences, and 85% of those with the right sign). Its mean signed error is -9.8%, and its largest is 3.71 Å². Its differences between related molecules are 38% off, and 10 of the 11 that are clearly not zero have the right sign. On those 13, BEB on G₀W₀'s levels is off by 22.7%, and misses the limits too. On 7 more (alcohols, oxides of nitrogen and C2H2), which are too few to judge, the two are off by 12.5% and 20.6%, or 16.1% and 19.5% with a rough value for SiMe4.", "The rates, and the cross sections away from the peak, aren't checked.", "On 240 measured photoelectron bands up to 20 eV, of 50 small closed-shell molecules with no metal (matched in order), G₀W₀ is off by a mean of 0.24 eV (1.6%) and at most 1.0 eV, which passes the limit of 3% that was set beforehand. On 58 measured first bands of closed shells, many with heavy atoms, G₀W₀ is off by a mean of 0.15 eV (1.3%) and at most 0.5 eV, which passes the limit of 3% that was set beforehand. Radicals' aren't checked.", "On 16 measured polarisabilities (of hydrides, halides, three metallocenes and OsO4), ωB97M-V is off by a mean of 0.31 Å³ (3.6%), which passes the limit of 6% that was set beforehand, as do its trends. It had no case like this one, so this counts as unchecked."], "vertical_ionisation_energy_eV": {"ωB97M-V": 9.86, "PBE0-D3(BJ)": 10.1, "r²SCAN-D4": 10.02, "B2GP-PLYP-D3(BJ)": 9.69, "CCSD(T)": 9.54}, "Hartree–Fock_orbitals_[binding_eV,kinetic_eV,electrons]": [[11.5, 70.5, 1, "moved to the ionisation energy"], [16.8, 54.3, 1], [17.8, 59.4, 1], [17.9, 53.8, 2], [19.1, 63.3, 1], [21.6, 58.7, 1], [24.1, 75.8, 1], [26.3, 77.7, 1], [43.1, 76.8, 1], [44.1, 77.1, 1], [427.6, 602.3, 2], [563.1, 794.5, 2]], "BEB_cross_section_Å²": {"10 eV": 0.00532, "12 eV": 0.0871, "15 eV": 0.205, "20 eV": 0.487, "30 eV": 1.3, "50 eV": 2.22, "70 eV": 2.58, "100 eV": 2.72, "200 eV": 2.41, "500 eV": 1.54, "1000 eV": 0.967}, "its_peak": {"eV": 102, "Å²": 2.72}, "BEB_rate_coefficient_for_Maxwellian_electrons_m³_per_s": {"kT = 2 eV": {"value": 3.9e-17, "with_the_methods'_highest_and_lowest_ionisation_energies": [3.4e-17, 4.8e-17]}, "kT = 3 eV": {"value": 3e-16, "with_the_methods'_highest_and_lowest_ionisation_energies": [2.7e-16, 3.5e-16]}, "kT = 5 eV": {"value": 2.1e-15, "with_the_methods'_highest_and_lowest_ionisation_energies": [2e-15, 2.3e-15]}, "kT = 10 eV": {"value": 1.3e-14, "with_the_methods'_highest_and_lowest_ionisation_energies": [1.3e-14, 1.4e-14]}}, "on_G₀W₀'s_levels": {"G₀W₀_levels_[binding_eV,kinetic_eV,electrons,make-up]": [[9.7, 69.5, 1, "61% N 2p, 39% O 2p"], [16.7, 61.0, 1, "38% N 2p, 32% N 2s"], [16.8, 55.9, 1, "65% O 2p, 33% N 2p"], [17.6, 63.0, 1, "36% N 2p, 28% N 2s"], [18.0, 56.7, 2, "62% O 2p, 36% N 2p"], [18.7, 58.5, 1, "60% O 2p, 37% N 2p"], [22.0, 78.1, 1, "39% O 2p, 31% O 2s"], [23.2, 79.3, 1, "34% O 2p, 31% N 2s"], [37.7, 78.3, 2, "49% O 2s, 24% N 2s"], [395.7, 601.4, 2, "100% N 1s", "DFT's"], [526.5, 793.8, 2, "100% O 1s", "DFT's"]], "BEB_cross_section_Å²": {"10 eV": 0.0117, "12 eV": 0.0979, "15 eV": 0.22, "20 eV": 0.552, "30 eV": 1.46, "50 eV": 2.43, "70 eV": 2.81, "100 eV": 2.94, "200 eV": 2.59, "500 eV": 1.65, "1000 eV": 1.03}, "its_peak": {"eV": 100, "Å²": 2.94}, "BEB_rate_coefficient_for_Maxwellian_electrons_m³_per_s": {"kT = 2 eV": 4.4e-17, "kT = 3 eV": 3.4e-16, "kT = 5 eV": 2.3e-15, "kT = 10 eV": 1.4e-14}, "agreement": "Its first level, at 9.71 eV, is 2% below ωB97M-V's vertical ionisation energy. Its peak is 8% above that on Hartree–Fock's levels, and its rate at kT = 3 eV is 12% above theirs."}, "in_ωB97M-V": {"dipole_moment_D": 0.14, "mean_polarisability_Å³": 1.73}, "atoms_in_ωB97X-D3(BJ)_Å": "N 0.000 0.000 0.000; O -1.141 0.043 0.029", "run_times": ["ωB97X-D3(BJ) relaxations of a neutral species, with its vibrations, and its single points in four functionals and with spin–orbit coupling, and its ions at that structure, its Hartree–Fock orbitals and its dipole in small fields, in PySCF (2 atoms): 32 s on 4 vCPUs (AMD EPYC).", "ωB97X-D3(BJ) single points of a neutral and its cation, with the neutral's Hartree–Fock orbitals and G0W0 levels, in PySCF (2 atoms): 8 s on 4 vCPUs (AMD EPYC)."]}